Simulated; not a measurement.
{"formula": "Mg3Pt2Cu", "space_group": "Cmmm", "property": "Bader charges", "method": {"name": "r²SCAN, with Bader's analysis of the density", "program": "our DFT code", "known_error": "In our tests on over 100 crystals, our DFT code's and VASP's mean charges of an element differed by 0.01 e in the median, and by about 0.3 e at most, in perchlorates, where our DFT code's match a calculation with all the electrons."}, "notes": ["A Bader charge is not an oxidation state: in a salt it's usually smaller, and in an alloy it also counts how the atoms share the space.", "Our own script averages the atoms' charges, and gives any maximum of the density on a bond between two like atoms of a non-metal or metalloid to those atoms.", "Electrons between the atoms, as in an electride, count as an atom's unless the density has a maximum there.", "The values leave out spin–orbit coupling."], "structure": {"cell": {"a": 4.258, "b": 12.809, "c": 3.392}, "sites": [["Mg", "2a", 0, 0, 0], ["Mg", "4i", 0, 0.3314, 0], ["Pt", "4j", 0, 0.1629, 0.5], ["Cu", "2c", 0.5, 0, 0.5]], "relaxed_in": "r²SCAN", "starting_structure": "a calculated one from the Alexandria database"}, "values": {"mean_charges_e": {"Mg": 1.61, "Pt": -1.97, "Cu": -0.88}, "mean_basin_volumes_Å3": {"Mg": 5.3, "Pt": 28.2, "Cu": 20.1}}, "ground_state": {"method": "r²SCAN", "program": "our DFT code", "energy_above_hull_meV_per_atom": 57, "magnetic_order": "none"}, "run_times": {"this_property": ["Our DFT code, r²SCAN single point with Bader charges (6 atoms, 972 k-points): 14 s on 4 vCPUs (AMD EPYC)."]}}